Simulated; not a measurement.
{"formula": "C16H11NO2", "space_group": "P-1", "property": "relaxed structure and formation energy", "method": {"name": "r²SCAN+rVV10", "program": "dft", "known_error": "On molecular and organic crystals with hydrogen in our tests, none with a Hubbard U, it put 14 formation energies 0.1 eV per atom below their measured enthalpies, and made volumes 5% too small, on average. Its competing phases and elements may have used any of our builds. Put on one zero, their energies agreed within 0.13 meV per atom in nine of ten, but about one magnetic run in fifty ended in another state."}, "notes": ["The hull is built from a list of measured and predicted phases of these elements, in the same method. Most of those were relaxed by a learned potential and then loosely by DFT, which in a few left the potential's cell as it was.", "The formation energy leaves out zero-point energy, which matters with so much hydrogen, and in our tests those of compounds rich in N–H bonds lay 0.06 to 0.19 eV per atom below their measured enthalpies.", "The cohesive energy is relative to free atoms, and not to free molecules.", "An organic compound can lie far above the hull and still keep, since its bonds change only over high barriers.", "The groups are judged by their atoms' distances, and leave out bonds to metals.", "A label such as C1 counts that element's sites, in the structure's order.", "The formation energy is relative to graphite, H₂ molecules, O₂ molecules and N₂ molecules.", "Our list of phases has no other structure of this formula, so none was compared.", "In a crystal of molecules, the gap in r²SCAN+rVV10 was typically 35 to 45% narrower than by G₀W₀ in our tests."], "structure": {"cell": {"a": 7.382, "b": 7.912, "c": 10.792, "alpha": 82.07, "beta": 91.42, "gamma": 67.43}, "sites": [["C", "2i", 0.0067, 0.1699, 0.1064], ["C", "2i", 0.0294, 0.983, 0.7075], ["C", "2i", 0.0586, 0.2589, 0.0009], ["C", "2i", 0.0834, 0.6499, 0.0986], ["C", "2i", 0.1066, 0.0698, 0.2271], ["C", "2i", 0.1445, 0.6059, 0.5558], ["C", "2i", 0.1859, 0.8273, 0.893], ["C", "2i", 0.216, 0.5053, 0.6752], ["C", "2i", 0.2269, 0.5335, 0.4503], ["C", "2i", 0.2743, 0.6463, 0.0952], ["C", "2i", 0.3028, 0.0316, 0.2729], ["C", "2i", 0.3287, 0.7365, 0.9923], ["C", "2i", 0.3674, 0.3309, 0.6894], ["C", "2i", 0.3764, 0.9183, 0.404], ["C", "2i", 0.3795, 0.3608, 0.4637], ["C", "2i", 0.4509, 0.258, 0.5836], ["H", "2i", -0.0145, 0.9443, 0.3866], ["H", "2i", 0.0471, 0.5764, 0.1801], ["H", "2i", 0.0219, 0.7394, 0.5457], ["H", "2i", 0.1532, 0.5631, 0.7572], ["H", "2i", 0.1713, 0.6133, 0.3575], ["H", "2i", 0.2049, 0.2594, -0.0013], ["H", "2i", 0.3262, 0.9389, 0.7531], ["H", "2i", 0.3821, 0.57, 0.1739], ["H", "2i", 0.422, 0.2516, 0.7823], ["H", "2i", 0.447, 0.3032, 0.3828], ["H", "2i", 0.476, 0.7341, 0.9874], ["O", "2i", 0.2901, 0.9791, 0.4937], ["O", "2i", 0.4171, 0.0878, 0.2148], ["N", "2i", 0.2004, 0.9223, 0.7782]], "relaxed_in": "r²SCAN+rVV10", "before_relaxation": {"source": "a measured one from the Crystallography Open Database", "space_group": "P-1", "cell": {"a": 7.44, "b": 8.52, "c": 10.916, "alpha": 82.13, "beta": 89.7, "gamma": 64.86}, "sites": [["C", "2i", 0.0158, 0.1632, 0.1125], ["C", "2i", 0.0197, 0.9869, 0.7089], ["C", "2i", 0.0664, 0.2525, 0.0098], ["C", "2i", 0.0744, 0.6597, 0.0854], ["C", "2i", 0.1147, 0.0642, 0.2286], ["C", "2i", 0.1532, 0.597, 0.5594], ["C", "2i", 0.1754, 0.8323, 0.8892], ["C", "2i", 0.2208, 0.5049, 0.6745], ["C", "2i", 0.2312, 0.524, 0.4559], ["C", "2i", 0.2607, 0.6586, 0.0844], ["C", "2i", 0.3106, 0.0238, 0.2759], ["C", "2i", 0.3165, 0.7439, 0.9859], ["C", "2i", 0.3686, 0.3346, 0.6888], ["C", "2i", 0.3798, 0.9154, 0.4033], ["C", "2i", 0.381, 0.3571, 0.468], ["C", "2i", 0.4499, 0.2606, 0.5845], ["H", "2i", 0.005, 0.947, 0.3695], ["H", "2i", 0.0436, 0.5987, 0.1532], ["H", "2i", 0.0531, 0.7108, 0.5508], ["H", "2i", 0.1676, 0.5563, 0.744], ["H", "2i", 0.1826, 0.5874, 0.3776], ["H", "2i", 0.1916, 0.2518, 0.0069], ["H", "2i", 0.2914, 0.9444, 0.7572], ["H", "2i", 0.3506, 0.5987, 0.1521], ["H", "2i", 0.4127, 0.2707, 0.7674], ["H", "2i", 0.4364, 0.3088, 0.3978], ["H", "2i", 0.4424, 0.7421, 0.9845], ["O", "2i", 0.2936, 0.9796, 0.4936], ["O", "2i", 0.4255, 0.0749, 0.2204], ["N", "2i", 0.189, 0.927, 0.7781]]}}, "values": {"formation_energy_eV_per_atom": -0.096, "energy_above_hull_meV_per_atom": 211, "cohesive_energy_eV_per_atom": 5.41, "band_gap_eV": 2.15, "gap_is_direct": true, "least_direct_gap_eV": 2.15, "density_g_per_cm3": 1.44, "volume_Å3_per_atom": 9.57, "magnetic_order": "none", "covalent_groups_of_non_metals_per_formula_unit": {"C16H11NO2": 1}, "dimensions_of_bonding": 0, "is_polar": false, "nearest_neighbours_Å": {"H–N": 1.02, "C–H": 1.08, "C–O": 1.22, "C–N": 1.34, "C–C": 1.38}, "neighbours": {"C1, C5 and C16": "3 C at 1.39 to 1.47 Å", "C2": "1 H at 1.08 Å, 1 N at 1.34 Å and 1 C at 1.40 Å (N–C–C 110°)", "C3, C4, C6, C8, C9, C10, C12, C13 and C15": "1 H at 1.08 Å and 2 C at 1.38 to 1.40 Å (C–C–C 117 to 122°)", "C7": "1 N at 1.39 Å and 2 C at 1.39 and 1.41 Å", "C11 and C14": "1 O at 1.22 to 1.24 Å and 2 C at 1.42 to 1.53 Å", "H1, H2, H3, H4, H5, H6, H8, H9, H10 and H11": "1 C at 1.08 Å", "H7": "1 N at 1.02 Å, facing 1 O at 1.84 Å (N–H···O 153°)", "O1 and O2": "1 C at 1.22 to 1.24 Å", "N": "1 H at 1.02 Å and 2 C at 1.34 and 1.39 Å (C–N–C 110°)"}, "lowest_mixture_of_other_formulas": [{"formula": "C", "share_of_atoms": 0.5}, {"formula": "NH3·H2O", "space_group": "Pbca", "share_of_atoms": 0.233, "formation_energy_eV_per_atom": -0.675}, {"formula": "CH4", "space_group": "I-43m", "share_of_atoms": 0.167, "formation_energy_eV_per_atom": -0.258, "structure_is_from": "the Materials Project"}, {"formula": "H2O", "space_group": "R-3", "share_of_atoms": 0.1, "formation_energy_eV_per_atom": -1.067, "structure_is_from": "the Materials Project"}], "energy_above_that_mixture_meV_per_atom": 211}, "measured": ["Measured at 298 K: a = 7.440 Å, b = 8.520 Å, c = 10.916 Å, α = 82.13°, β = 89.70° and γ = 64.86° (Journal of Organic Chemistry, 2013; COD 4028769). The relaxed volume is 7.3% smaller. In the measured cell, the relaxed fractional coordinates put every atom but H within 0.16 Å of its measured place, and every H within 0.33 Å. A measured place of H is often rough, above all where it was found with X-rays, which hardly see H and put it too near the atom that it is bonded to."], "notes_on_the_results": {"notes": ["DFT reaches this structure both by itself and after a learned potential has taken the relaxation's first steps. No distortion of lower symmetry was looked for, except any that an order of spins or orbitals brings, so the crystal may be unstable against one.", "Its volume ends 7% smaller and its cell's b ends 7% shorter than in the measured structure from which it began. The calculation leaves out thermal and zero-point expansion.", "The strongest bonds, judged by their lengths, form separate C₁₆H₁₁O₂N groups, and the shortest contact between those is H–O at 1.84 Å. Between atoms other than H it is O–N at 2.79 Å.", "No moments survive from a start with parallel spins.", "The band gap is direct, at the zone-boundary point k = (0, 0, 0.5). Here k is in the reciprocal axes of the conventional cell."]}, "run_times": {"relaxation_and_ground_state": ["The learned potential PET-MAD, first guess at the structure, which DFT may not use (60 atoms): 43 s on 4 vCPUs (AMD EPYC).", "r²SCAN+rVV10 single point, 2 runs (60 atoms, 18 k-points, spin-polarised): 15 to 17 s each on 16 vCPUs (Intel Xeon).", "r²SCAN+rVV10 relaxation, 5 runs (60 atoms): from 6 s (18 k-points, 2 steps) to 19 s (18 k-points, 16 steps) on 16 vCPUs (AMD EPYC), summing to 57 s.", "r²SCAN+rVV10 single point with band energies, 2 runs (60 atoms, 18 k-points): 11 s (bands at 7 k-points) and 22 s (bands at 88 k-points) on 16 vCPUs (Intel Xeon).", "Together these used 35 vCPU-minutes."]}}